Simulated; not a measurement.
{"formula": "Y2Rh4AlGe3", "space_group": "P-4m2", "property": "plasma frequency and Fermi velocity", "method": {"name": "r²SCAN", "program": "The DFT code and BoltzTraP2 26.3.1", "known_error": "In our tests on 28 metals, its plasma frequencies missed the measured ones by 13% in the median and were mostly too high, most of all in the magnets Fe and FeSn, at 1.7 and 2.6 times the measured."}, "notes": ["BoltzTraP2 interpolated the bands from 288 irreducible k-points. The sums over the Fermi surface are at 300 K, without spin–orbit coupling. The plasma frequency is Drude's, unscreened. All electrons are taken to have one mean free path λ, which isn't calculated. Correlations that make electrons heavier are left out."], "values": {"plasma_frequency_eV": 4.06, "rms_fermi_velocity_1e5_m_per_s": 3.74, "resistivity_times_mean_free_path_1e-16_ohm_m2": 12.9, "lowest_plasma_frequency_eV": 3.1, "highest_plasma_frequency_eV": 4.47, "resistivity_times_mean_free_path_along_best_axis_1e-16_ohm_m2": 11.1, "resistivity_times_mean_free_path_along_worst_axis_1e-16_ohm_m2": 18.6}, "structure": {"cell": {"a": 4.128, "c": 10.256}, "sites": [["Y", "2g", 0, 0.5, 0.25], ["Rh", "1a", 0, 0, 0], ["Rh", "1b", 0.5, 0.5, 0], ["Rh", "2g", 0, 0.5, 0.6343], ["Al", "1c", 0.5, 0.5, 0.5], ["Ge", "1d", 0, 0, 0.5], ["Ge", "2g", 0, 0.5, 0.8696]], "relaxed_in": "r²SCAN", "starting_structure": "a calculated one from the Alexandria database"}, "ground_state": {"method": "r²SCAN", "program": "dft", "energy_above_hull_meV_per_atom": 70, "magnetic_order": "none"}, "notes_on_the_results": {"notes": ["The plasma frequency is 4.47 eV in the ab plane and 3.10 along c, with a root mean square of 4.06. On their own k-mesh, these sums have 0.79 states per eV and atom at the Fermi level.", "The resistivity times λ is 11.1 × 10⁻¹⁶ Ω m² in the ab plane and 18.6 along c, with a harmonic mean of 12.9."]}, "run_times": {"this_property": ["r²SCAN single point with band energies (10 atoms, 256 k-points, bands at 50 k-points): 30 s on 4 vCPUs (AMD EPYC).", "r²SCAN single point with band energies, 4 runs (10 atoms, 256 k-points): from 10 s (bands at 126 k-points) to 27 s (bands at 320 k-points) on 16 vCPUs (AMD EPYC), summing to 77 s.", "BoltzTraP2, band interpolation and Boltzmann transport, 3 runs (10 atoms, 7 bands): from 4 s (50 irreducible k-points) to 5 s (288 irreducible k-points) on 4 vCPUs (AMD EPYC), summing to 13 s.", "Together these used 23 vCPU-minutes."]}}